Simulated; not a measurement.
{"formula": "Na2BaMnI6", "space_group": "R3", "property": "refractive index and optical absorption", "method": {"name": "r²SCAN+U+rVV10 by independent particles, moved to HSE06's gap, without excitons, local fields, phonons or spin–orbit coupling", "program": "dft", "known_error": "We have no test on magnets, and in our tests on 54 other crystals with direct gaps over 1.2 eV, it missed the refractive index measured below the gap by 3% on average."}, "notes": ["In a magnet one shift for all transitions is crude, and those within an ion's own shell, which colour many such crystals, are missing. If p, d or f levels of I form a band edge, spin–orbit coupling mixes them, which can brighten a weak or forbidden transition, though not one that parity forbids.", "Spin–orbit coupling, which is left out, narrows the band gap by an estimated 0.26 eV, and may move the onsets by as much.", "The onsets share the error of HSE06's gap. We have no test on such salts of divalent manganese, and in our tests on ten ionic halides without moments, to which it gave 4 to 6 eV, HSE06 was 1.1 to 2.6 eV narrower than the measured band gap.", "The remaining notes are on the crystal's structure and ground state.", "In our tests on five chlorides and bromides, the gap in r²SCAN with a U was up to 1.5 eV too narrow.", "With spin–orbit coupling a gap in r²SCAN+U+rVV10 is usually too narrow, so it needn't be nearer the real one than the gap without.", "r²SCAN+U+rVV10 can choose the wrong magnetic order, or give one to a crystal that really has none."], "caution": "The crystal's structure or ground state is in some doubt; see the notes after the results.", "values": {"refractive_index_at_long_wavelengths": 1.93, "electronic_permittivity": 3.71, "refractive_index_at_589_nm": 1.99, "birefringence_at_long_wavelengths": 0.001, "birefringence_at_589_nm": 0.001, "abbe_number": 22, "onset_of_direct_absorption_at_1_per_μm_eV": 4.51, "onset_above_band_gap_eV": 0.13, "onset_of_direct_absorption_at_10_per_μm_eV": 4.74, "direct_absorption_at_589_nm_per_μm": 0, "efficiency_of_an_ideal_solar_cell_0.5_μm_thick_by_direct_absorption_percent": 0.0}, "structure": {"cell": {"a": 7.902, "c": 21.711}, "sites": [["Na", "3a", 0, 0, 0], ["Na", "3a", 0, 0, 0.4892], ["Ba", "3a", 0, 0, 0.1873], ["Mn", "3a", 0, 0, 0.6788], ["I", "9b", 0.0079, 0.3174, 0.7513], ["I", "9b", 0.0275, 0.7214, 0.5944]], "relaxed_in": "r²SCAN+U+rVV10 (U = 1.7 eV on Mn)", "starting_structure": "a calculated one from the Alexandria database"}, "ground_state": {"method": "r²SCAN+U+rVV10", "program": "dft", "energy_above_hull_meV_per_atom": 75, "magnetic_order": "antiferromagnetic", "kind_of_order_is_decided_in_this_method": false}, "notes_on_the_results": {"notes": ["Every transition is moved up by 0.63 eV, which makes the least direct gap 4.42 eV, as in HSE06. The band gap in HSE06 is 4.38 eV, and without phonons nothing is absorbed between the two.", "The transition across r²SCAN+U+rVV10's least direct gap is forbidden or nearly so: its Kane energy 2|p|²/m is under 0.01 eV. The first transition at that point whose mean Kane energy is 1 eV or more lies 0.82 eV higher.", "The polarisations' onsets lie close together: their spread, from where one reaches 1 per μm to where all do, is 0.01 eV.", "Up to 11 eV, the mean ε₂, smoothed by 0.1 eV, has a peak of 6.4 at 6.9 eV.", "The remaining notes are on the crystal's structure and ground state.", "The magnetic order is undecided, since the lowest states are too close to rank with confidence. The spins lie 7.9 Å or more apart and hardly couple, so they would be paramagnetic at all but the lowest temperatures.", "The gap depends on the order: in r²SCAN+U+rVV10 and on the same k-points, another state, with a net moment of 5.0 μB per formula unit, has a gap that is 0.06 eV narrower.", "The ground state's band edges weren't searched for again with spin–orbit coupling, so its gap with that may be too wide."]}, "run_times": {"this_property": ["HSE06 single point with band energies (20 atoms, 16 k-points, bands at 4 k-points, spin-polarised): 3.3 min on 32 vCPUs (Intel Xeon).", "r²SCAN+U+rVV10 single point with independent-particle optics (20 atoms, 50 k-points, 296 bands, k·p interpolation between the k-points, spin-polarised): 3.4 min on 16 vCPUs (Intel Xeon).", "r²SCAN+U+rVV10 single point with independent-particle optics (20 atoms, 50 k-points, 1 k-point for the optics, 80 empty bands, spin-polarised): 3.8 min on 16 vCPUs (Intel Xeon).", "Together these used 3.7 vCPU-hours."]}}